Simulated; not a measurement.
{"formula": "C19H14F2O5", "space_group": "P-1", "property": "orbital make-up of the electronic states", "method": {"name": "r²SCAN+rVV10, with Löwdin's projections of the states", "program": "our DFT code", "known_error": "In our tests on 61 crystals, our DFT code and VASP agreed within 0.05 eV on a centre and 1 point on a share nine times in ten, but another choice of orbitals often changes a share by 10 to 60% of itself, and typically moves a centre by 0.1 eV, or by 0.3 for an early metal's d and 0.7 for a metal's p."}, "notes": ["Our DFT code projects the states on free atoms' orbitals, made orthogonal by Löwdin's method, and our own script averages over energy, so counts and shares are approximate.", "A shell's centre is the mean energy of the middle 80% of its filled states, over all its element's atoms, and its marks are the means around their 10% and 90% points. Its count includes its share of the bonds, so a formally empty shell has one too.", "Energies are from the valence-band top, and states are counted down to −12 eV. A shell may have gaps between its marks, so its centre is a mean and needn't be a level. Weight in a distant band can pull a mark far out, and the centre too.", "The shares of the highest filled and the lowest empty state are means over any states that are degenerate with them. Those within 0.3 eV can differ, since a flatter band nearby can outweigh that state.", "The rest of the states lies in shells that aren't named, such as most elements' outer s, or in no orbital, as between the atoms.", "The remaining notes are on the crystal's structure and ground state.", "In a crystal of molecules, the gap in r²SCAN+rVV10 was typically 35 to 45% narrower than by G₀W₀ in our tests."], "caution": "Some of these results are doubtful; see the notes after them.", "structure": {"cell": {"a": 7.231, "b": 7.106, "c": 15.838, "alpha": 80.6, "beta": 90.21, "gamma": 71.02}, "sites": [["C", "2i", 0.0128, -0.005, 0.317], ["C", "2i", 0.0014, 0.829, 0.7406], ["C", "2i", 0.0193, 0.7205, 0.0794], ["C", "2i", 0.0275, 0.2186, 0.0952], ["C", "2i", 0.0923, 0.9956, 0.6097], ["C", "2i", 0.1098, 0.1573, 0.182], ["C", "2i", 0.127, 0.6437, 0.7247], ["C", "2i", 0.1697, 0.1827, 0.9542], ["C", "2i", 0.1647, 0.6832, 0.9416], ["C", "2i", 0.185, 0.1582, 0.0432], ["C", "2i", 0.1798, 0.6537, 0.0292], ["C", "2i", 0.213, 0.8102, 0.5929], ["C", "2i", 0.2222, 0.4669, 0.4229], ["C", "2i", 0.2311, 0.6344, 0.651], ["C", "2i", 0.2906, 0.5908, 0.1659], ["C", "2i", 0.2892, 0.2426, 0.4245], ["C", "2i", 0.3077, 0.0719, 0.1759], ["C", "2i", 0.4333, 0.0167, 0.3312], ["C", "2i", 0.4806, 0.0049, 0.2371], ["H", "2i", 0.1046, 0.8506, 0.3032], ["H", "2i", 0.0788, 0.1338, 0.5656], ["H", "2i", 0.1004, 0.5441, 0.3752], ["H", "2i", 0.1382, 0.5067, 0.769], ["H", "2i", 0.1728, 0.4974, 0.4859], ["H", "2i", 0.1701, 0.1802, 0.4346], ["H", "2i", 0.2938, 0.1319, 0.9161], ["H", "2i", 0.2907, 0.6327, 0.9043], ["H", "2i", 0.2916, 0.8032, 0.5346], ["H", "2i", 0.3255, 0.4887, 0.6391], ["H", "2i", 0.341, 0.5284, 0.4087], ["H", "2i", 0.3452, 0.4519, 0.2126], ["H", "2i", 0.3462, 0.7082, 0.181], ["H", "2i", 0.4082, 0.1611, 0.4727], ["O", "2i", 0.0804, 0.6655, 0.164], ["O", "2i", 0.3438, 0.5508, 0.0824], ["O", "2i", 0.3588, 0.2073, 0.3403], ["O", "2i", 0.3561, 0.0699, 0.0921], ["O", "2i", 0.4626, 0.8694, 0.3862], ["F", "2i", 0.4001, 0.8811, 0.7864], ["F", "2i", 0.4044, 0.1897, 0.7662]], "relaxed_in": "r²SCAN+rVV10", "starting_structure": "a measured one from the Crystallography Open Database"}, "values": {"filled_shells": {"C 2p": {"electrons_per_atom": 2.6, "centre_eV": -5.72, "lower_mark_eV": -10.2, "upper_mark_eV": -1.6}, "H 1s": {"electrons_per_atom": 0.7, "centre_eV": -6.22, "lower_mark_eV": -10.4, "upper_mark_eV": -3.5}, "O 2p": {"electrons_per_atom": 4.3, "centre_eV": -5.47, "lower_mark_eV": -9.5, "upper_mark_eV": -2.2}, "F 2p": {"electrons_per_atom": 5.2, "centre_eV": -6.53, "lower_mark_eV": -9.8, "upper_mark_eV": -4.6}}, "shares_within_0.3_eV_of_the_valence_band_top_percent": {"C 2p": 63, "O 2p": 30, "H 1s": 4, "F 2p": 1, "the rest": 2}, "shares_within_0.3_eV_of_the_conduction_band_bottom_percent": {"C 2p": 71, "O 2p": 18, "F 2p": 4, "H 1s": 1, "the rest": 6}, "shares_of_the_highest_filled_state_percent": {"C 2p": 67, "O 2p": 26, "H 1s": 4, "F 2p": 2, "the rest": 2}, "shares_of_the_lowest_empty_state_percent": {"C 2p": 72, "O 2p": 17, "F 2p": 4, "H 1s": 1, "the rest": 6}}, "ground_state": {"method": "r²SCAN+rVV10", "program": "our DFT code", "energy_above_hull_meV_per_atom": 286, "magnetic_order": "none"}, "notes_on_the_results": {"notes": ["What a shell has below the lowest energy that is counted, as in the 2s bands of N, O and F, is left out, so its count can be short. That limit may run through a band here, so the marks and centres of C 2p and H 1s may depend on it.", "The remaining notes are on the crystal's structure and ground state.", "Its volume ends 8% smaller than in the measured structure from which it began. The calculation leaves out thermal and zero-point expansion."]}, "run_times": {"this_property": ["Our DFT code, r²SCAN+rVV10 single point with density of states (80 atoms, 48 k-points, 288-point k-mesh for the density of states): 6.5 min on 16 vCPUs (Intel Xeon)."]}}